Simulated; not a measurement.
{"formula": "Ba2Y3Si2O8F5", "space_group": "Pba2", "property": "Seebeck coefficient against doping and temperature", "of": {"carriers": "electrons"}, "method": {"name": "Boltzmann equation at a constant relaxation time, on r²SCAN's bands with spin–orbit coupling", "program": "The DFT code and BoltzTraP2 26.3.1", "known_error": "In our only tests with gaps over 1 eV in r²SCAN, on three oxides and TiCoSb, whose gaps reach 2.2 eV, it fell short of all 14 measured coefficients, typically by a third. Our checks add no k-points between the lines that a note describes, so a value can occasionally be off by several times what they show, above all where many bands cross near an edge, as in a supercell."}, "notes": ["Each mass is that of one parabolic band with as many electrons and the same conductivity or Seebeck coefficient. The Seebeck mass is null where no such band was found.", "The values without an axis are for grains of all orientations side by side.", "While one sign of carrier conducts, the coefficient depends on how the relaxation time changes with energy, and not on its length. The second set of values has scattering in proportion to the density of states, which in doped crystals missed measurements by more, nearly always falling short, and sometimes had the wrong sign.", "The highest power factor is sought among the dopings of 10¹⁷ to 10²¹ per cm³ that give the coefficient the carriers' own sign, and leave the Fermi level within 0.5 eV of the gap.", "Doping only moves the Fermi level in the static crystal's bands, which is crude at 10²¹ per cm³. Phonon drag and polarons are left out, and whether the crystal can be so doped or so heated isn't calculated.", "The remaining notes are on the crystal's structure and ground state.", "The gap in r²SCAN is typically 20 to 30% too narrow, by our tests."], "structure": {"cell": {"a": 8.874, "b": 12.647, "c": 5.095}, "sites": [["Ba", "4c", 0.1414, 0.2945, 0], ["Y", "2a", 0, 0, 0.0042], ["Y", "4c", 0.1781, 0.5609, 0.444], ["Si", "4c", 0.0766, 0.8429, 0.4386], ["O", "4c", 0.0825, 0.8581, 0.7536], ["O", "4c", 0.0885, 0.1264, 0.3176], ["O", "4c", 0.1222, 0.7259, 0.3339], ["O", "4c", 0.1873, 0.9259, 0.2804], ["F", "2b", 0, 0.5, 0.1551], ["F", "4c", 0.0622, 0.4102, 0.6093], ["F", "4c", 0.2273, 0.0779, 0.8436]], "relaxed_in": "r²SCAN", "starting_structure": "a measured one from the Crystallography Open Database"}, "values": {"net_doping_per_cm3": [1e+18, 1e+19, 1e+20, 1e+21], "seebeck_coefficient_microvolt_per_K": {"300 K": [-422, -229, -78, 5], "600 K": [-512, -316, -137, -9], "900 K": [-564, -367, -179, -31]}, "seebeck_coefficient_with_scattering_by_density_of_states_microvolt_per_K": {"300 K": [-375, -186, -47, 59], "600 K": [-460, -265, -91, 52], "900 K": [-510, -314, -127, 31]}, "seebeck_coefficient_by_axis_microvolt_per_K": {"a": {"300 K": [-422, -230, -78, 1], "600 K": [-513, -317, -138, -12], "900 K": [-566, -369, -181, -33]}, "b": {"300 K": [-421, -229, -78, 0], "600 K": [-512, -316, -138, -15], "900 K": [-565, -368, -181, -36]}, "c": {"300 K": [-421, -229, -77, 14], "600 K": [-510, -314, -134, 2], "900 K": [-560, -363, -174, -23]}}, "conductivity_over_relaxation_time_1e18_per_ohm_m_s": {"300 K": [0.048, 0.47, 4.4, 20], "600 K": [0.044, 0.44, 4.1, 18], "900 K": [0.039, 0.38, 3.5, 15]}, "conductivity_over_relaxation_time_by_axis_1e18_per_ohm_m_s": {"a": {"300 K": [0.049, 0.49, 4.6, 23], "600 K": [0.046, 0.46, 4.3, 20], "900 K": [0.04, 0.4, 3.7, 17]}, "b": {"300 K": [0.045, 0.44, 4.1, 20], "600 K": [0.042, 0.42, 3.9, 18], "900 K": [0.037, 0.36, 3.3, 15]}, "c": {"300 K": [0.049, 0.49, 4.5, 18], "600 K": [0.045, 0.45, 4.2, 16], "900 K": [0.039, 0.39, 3.5, 14]}}, "fermi_level_above_the_conduction_band_bottom_eV": {"300 K": [-0.06, 0.0, 0.13, 0.46], "600 K": [-0.18, -0.06, 0.11, 0.42], "900 K": [-0.33, -0.14, 0.06, 0.37]}, "conductivity_mass_in_electron_masses": {"300 K": [0.59, 0.6, 0.64, 1.4], "600 K": [0.63, 0.64, 0.68, 1.6], "900 K": [0.73, 0.74, 0.8, 1.8]}, "seebeck_mass_in_electron_masses": {"300 K": [0.57, 0.57, 0.58, null], "600 K": [0.58, 0.58, 0.58, null], "900 K": [0.58, 0.58, 0.57, 0.34]}, "highest_power_factor_over_relaxation_time_1e10_W_per_m_K2_s": {"300 K": 3.0, "600 K": 7.8, "900 K": 11}, "doping_at_that_power_factor_per_cm3": {"300 K": 4e+19, "600 K": 9e+19, "900 K": 1e+20}, "seebeck_coefficient_at_that_power_factor_microvolt_per_K": {"300 K": -136, "600 K": -147, "900 K": -167}, "gap_of_these_bands_eV": 5.63}, "ground_state": {"method": "r²SCAN", "program": "dft", "energy_above_hull_meV_per_atom": 3, "magnetic_order": "none"}, "notes_on_the_results": {"notes": ["The bands have a gap of 5.63 eV, against a gap of 5.63 eV without spin–orbit coupling.", "The sums count the calculated bands' states within 1.2 eV of the band edges, with BoltzTraP2's limit on the Fermi function's argument (fd._FD_XMAX) set to 60. For the second set, our script finds the mean squared velocity at each energy in bins of 0.005 meV, on up to eight randomly shifted k-meshes.", "BoltzTraP2 interpolated the bands from 360 k-points that symmetry leaves distinct, and misses further points near the edges by about 1 meV. The crystal's lattice planes lie up to 12.6 Å apart, so each k-point near a band edge was put on a line of 16 across the zone, at right angles to those planes. As a check, the sums were repeated with lines of half as many, and with a Fourier series that is smoother from one line to the next, each time with other random shifts. That changes the given tables of Seebeck coefficients and conductivities by 5% or less, with a coefficient's size taken as at least 86 μV/K and at most 500. Any that it changes by over 5%, or doesn't give, is null, as is an axis's coefficient wherever its conductivity is. So is any mass or power factor that rests on one, or itself changes by over 10%, or whose best doping isn't settled. A Seebeck mass is also null where the coefficient is under 10 μV/K in size."]}, "run_times": {"this_property": ["r²SCAN+SOC single point with band energies, 3 runs (40 atoms, 24 k-points): from 48 s (bands at 21 k-points) to 4.2 min (bands at 68 k-points) on 16 vCPUs, summing to 7.3 min.", "r²SCAN+SOC single point with band energies, 3 runs (40 atoms, 24 k-points): from 5.0 min to 13 min (both of those: bands at 94 k-points) on 16 vCPUs (Intel Xeon), summing to 25 min.", "BoltzTraP2, band interpolation and Boltzmann transport, 3 runs (40 atoms, 56 bands): from 41 s (195 irreducible k-points) to 82 s (360 irreducible k-points) on 4 vCPUs (AMD EPYC), summing to 3.0 min.", "Together these used 8.8 vCPU-hours."]}}